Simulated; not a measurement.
{"formula": "Ag2SO4", "space_group": "I-42m", "property": "piezoelectric response", "method": {"name": "r²SCAN, from the Berry phases and stresses of strained cells, the Born charges and the vibrations at Γ, at 0 K", "program": "dft", "known_error": "In our tests of r²SCAN on three crystals like wurtzite, d₃₃ was 2 to 20% from the measured one, and a soft crystal's coefficients, or those whose electrons' and atoms' parts largely cancel, can be much further off."}, "notes": ["The coefficients are the independent ones of one domain, in Voigt's notation, with x along a and y in the plane of a and b. e is for a held strain, and d for a free crystal. Both change sign in the inverted crystal.", "The remaining notes are on the crystal's structure and ground state.", "r²SCAN puts Cu's and Ag's filled d levels too high, so such a compound's gap is typically 0.8 to 1.5 eV too narrow, and can close."], "caution": "Some of these results are doubtful; see the notes after them.", "structure": {"cell": {"a": 5.953, "c": 5.959}, "sites": [["Ag", "4d", 0, 0.5, 0.25], ["S", "2a", 0, 0, 0], ["O", "8i", 0.1459, 0.1459, 0.141]], "relaxed_in": "r²SCAN", "starting_structure": "a calculated one from the Alexandria database"}, "values": {"largest_longitudinal_e_C_per_m2": 0.06, "largest_longitudinal_d_pC_per_N": 6.0, "largest_shear_d_pC_per_N": 20.9, "size_of_hydrostatic_d_pC_per_N": 0.0, "largest_longitudinal_g_mV_m_per_N": 68.1, "largest_thickness_coupling_k2_percent": 0.0, "largest_shear_thickness_coupling_k2_percent": 4.5, "largest_clamped_film_e31f_C_per_m2": 0.16, "largest_harvesting_figure_GPa": 0.32, "e_C_per_m2": {"e14": 0.13, "e36": -0.12}, "d_pC_per_N": {"d14": 20.9, "d36": -10.6}, "elastic_constants_GPa": {"C11": 114, "C12": 73.2, "C13": 35.9, "C33": 35.2, "C44": 6.3, "C66": 11.1}}, "ground_state": {"method": "r²SCAN", "program": "dft", "energy_above_hull_meV_per_atom": 26, "magnetic_order": "none"}, "notes_on_the_results": {"notes": ["The longitudinal e is largest in size along (x, y, z) = (0.58, 0.58, 0.58), at +0.06 C/m². Of that, −0.37 comes from the electrons with the atoms held, and +0.43 from the atoms' shifts, to which the vibration at 1054 cm⁻¹ (56% O and 44% S, by kinetic energy) gives +0.34.", "A plate's most nearly longitudinal thickness vibration has a coupling k² of under 0.1%, however the plate is cut. A shear thickness vibration's k² is up to 4.5%, with the normal along the lattice's [110]. Its motion is along (x, y, z) = (0.00, 0.00, 1.00), with an e of 0.13 C/m² in size and a stiffness at zero field of 6.3 GPa. The static permittivity along that normal is 6.6.", "In a film that its substrate holds in the plane, the transverse coefficient e₃₁,f, which is the charge on its faces for a stretch in the plane, is up to 0.16 C/m² in size, with the film's normal along (x, y, z) = (0.36, 0.70, 0.62). With that normal, e₃₁,f is −0.16 C/m² for a stretch along (x, y, z) = (−0.60, −0.34, 0.73), against +0.06 for one across that. Of the −0.16, +0.43 comes from the electrons with the atoms held, and −0.59 from the atoms' shifts, to which the vibration at 1054 cm⁻¹ (56% O and 44% S, by kinetic energy) gives −0.56. The harvesting figure e₃₁,f²/ε is up to 0.32 GPa, with the normal along (x, y, z) = (0.21, 0.93, 0.29), where e₃₁,f is 0.15 C/m² in size and the film's relative permittivity is 7.7.", "In size, the largest longitudinal d is 6.0 pC/N, along (x, y, z) = (0.58, 0.58, 0.58). The largest voltage coefficient g of a plate with electrodes on its faces, which is d over the free crystal's permittivity, both along its normal, is 68.1 mV m/N, along (x, y, z) = (0.63, 0.63, 0.45). The largest shear coefficient of any cut is 20.9 pC/N in size, with the field along a, and the shear in the plane normal to the field. The crystal isn't polar, so an equal pressure on all sides gives no polarisation.", "Without the outer atoms of its molecular groups or complex anions, the crystal is within 0.2 Å of having an inversion centre. So the effect rests on the orientation that those have here.", "The electrons' and the atoms' parts largely cancel, so e and the figures that follow from it are rough.", "The remaining notes are on the crystal's structure and ground state.", "The crystal lies 26 meV per atom above another structure of this formula, one from the Materials Project in space group Fddd."]}, "run_times": {"this_property": ["r²SCAN DFPT Γ-point phonons, permittivity and Born charges with their ground state (7 atoms, 192 k-points, further k-points of its own for the field's response): 25 s on 16 vCPUs (Intel Xeon).", "r²SCAN single point with Berry-phase polarisation, 5 runs (7 atoms, 5×5×5 k-mesh): 10 to 28 s each on 4 vCPUs (Intel Xeon), summing to 75 s.", "Together these used 12 vCPU-minutes."]}}